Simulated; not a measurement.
{"fragment": "HCOO", "formula": "CHO2", "covered_by": "(EtCp)*, 2 in the cell, or 1.2 a nm²", "abbreviations": {"EtCp": "ethylcyclopentadienyl, C7H9"}, "face": "Ir(111)", "about": "Part of a network of reactions for the thermal atomic layer deposition of Ir on itself. The slab was cut from the crystal at rev-vdW-DF2's lattice (a = 3.859 Å), and is 11.1 Å thick, with its lowest 67% of atoms held. In rev-vdW-DF2's tests of this slab with Cl, CO and an adatom, a finer k-mesh than the energies' moved an energy of adsorption by up to 0.02 eV (1.0%), a wider cell (where the site was the same) by 0.05 eV (2.3%), and more held layers by 0.06 eV (2.9%), where the percentages are of those energies' mean size.", "method": "Plane-wave PAW DFT in our DFT code. rev-vdW-DF2 made the structures and vibrations, from starts that learned potentials proposed, and r²SCAN+rVV10, optB88-vdW and RPBE are single points on those structures. optB88-vdW is close kin to rev-vdW-DF2, so their agreement shows little. RPBE has no dispersion, so it binds large fragments too weakly, to the slab and to each other. A star marks what is adsorbed. Energies are electronic, with no zero-point energy unless they say so. PET-MAD ran with D3 dispersion. The slab is Ir150, with its lowest 100 atoms held, in a cell of 1.61 nm² by 27.5 Å, with a dipole correction. Its k-mesh is 2×2 shifted for structures and 3×3 shifted for energies, which are extrapolated from a Gaussian smearing of 0.2 eV. Each energy had a search for lower electronic states. rev-vdW-DF2's also tested for a magnet, and the other methods have spin only where it found one. In a bond or a structure the slab's atoms are marked (s) and the layer's (l), and z is from the slab's highest atom under the layer alone. Atoms count as bonded within 1.22 times the sum of their covalent radii plus 0.1 Å, and hollows of different stacking aren't told apart. Wavenumbers are with the slab held still, so by the reduced mass the stretch of a bond to one of its atoms is too low, by up to about half where that atom is much the lighter. The layer is held still too, so the stretch of a heavy atom's bond to one of its light atoms can be several times too low. The layer's copies are spectators, and whatever the equation names is added to them. Every structure has that same count, which stay whole on the slab but are arranged anew, and its energy is taken against the layer alone, as its own search arranged it, which needn't be the lowest way. What is added can squeeze the spectators into the rest of a small cell, which can cost more than on a wide face at this coverage. Only a metal atom that is added, bare or in a complex, may bond to spectators, and not if one of its ligands is their like. Any other bond to one counts as another species, and so as another step. Whether such a layer would form, or last at a process's temperature, isn't tested here.", "the_layer_alone_in_rev-vdW-DF2": {"copies_by_their_bonds": {"C to 1 Ir (×5)": 2}}, "known_errors": ["Against 9 binding energies of H, O and small molecules on Ru, Rh and Ir, derived from measurements, the mean absolute error was 0.33 eV (29% of the mean size) in rev-vdW-DF2, 0.49 (43%) in r²SCAN+rVV10, 0.33 (29%) in optB88-vdW and 0.29 (25%) in RPBE. In rev-vdW-DF2, all of them were too strong. RPBE's error is mostly that of NH₃ and two alkanes, which it binds too weakly or not at all. In rev-vdW-DF2, 7 differences between them of over 0.2 eV (0.61 on average) were 25% off, and 100% had the right sign. So rev-vdW-DF2 missed our pass mark (0.2 eV and 25%, with differences under 50% off and 85% right in sign). Trends between faces are barely tested. No measured case had a halogen, a precursor or a large ligand, or was on Mo or a compound.", "That check is of clean faces. Among spectators only two values were checked, water's binding among O on Ru and CO's barrier to burning among O on Rh (with 0.44 of a layer, against the measured 0.5), and the mean absolute error was 0.18 eV (20% of the mean size) in rev-vdW-DF2, 0.33 (37%) in r²SCAN+rVV10, 0.18 (21%) in optB88-vdW and 0.27 (30%) in RPBE. These are too few for a pass.", "A lower arrangement may exist. A fragment that is no step's reactant has seldom had such a start.", "Of 161 random states and tops on covered faces, a search twice as long from another seed found one lower by over 0.1 eV for 29 (18%), by 1.12 eV at most, and only a higher one for 25. It found one for 1 of the 2 that had none.", "In 14 random cases with no spin in the narrower cells, VASP's r²SCAN+rVV10 gave the saddles' heights over their two ends within 0.008 eV of this program's on average (1.0% of their mean size), and 0.04 eV at worst."], "search": "The learned potential PET-MAD relaxed 69 starts, and then 32 changes to the lowest. Some were set aside, as it bonded to a spectator (4 starts). Another learned potential relaxed the lowest again. DFT relaxed 4 of the proposed structures.", "reaction": "2 H2O(g) + CH4(g) → HCOO* + 3.5 H2(g)", "its_energy_eV": {"covered": {"rev-vdW-DF2": 1.05, "r²SCAN+rVV10": 1.06, "optB88-vdW": 0.9, "RPBE": 2.13, "range": "1.23 eV, 96% of their mean size (0.16 eV without RPBE)", "signs": "agree"}, "clean": {"rev-vdW-DF2": 1.11, "r²SCAN+rVV10": 1.13, "optB88-vdW": 0.99, "RPBE": 2.03}}, "rise_from_the_clean_face_eV": {"rev-vdW-DF2": -0.06, "r²SCAN+rVV10": -0.07, "optB88-vdW": -0.09, "RPBE": 0.1, "range": "0.19 eV, of values near zero (0.03 eV without RPBE)", "signs": "differ, but only by RPBE's"}, "in_rev-vdW-DF2": {"bonded": "O to 1 Ir (×2)", "bonded_on_the_clean_face": "O to 1 Ir (×2)", "bonds_to_the_slab_Å": {"O1–Ir(s)": [2.14], "O4–Ir(s)": [2.13]}, "own_bonds_Å": {"O1–C2": 1.27, "C2–H3": 1.11, "C2–O4": 1.27}, "bader_charge_e": -0.55, "bader_charges_e": {"O1": -1.09, "C2": 1.57, "H3": 0.07, "O4": -1.09}, "work_function_eV": {"the_layer_alone": 4.25, "with_it": 4.12}, "wavenumbers_cm-1": "119 148 159 299 348 353 753 946 1288 1326 1503 2937", "to_the_nearest_spectators_Å": ["O1–H(l) 2.48", "C2–H(l) 2.65"], "structure_Å": "O1 0.00 0.00 1.95; C2 -0.59 0.98 2.50; H3 -0.62 0.96 3.60; O4 -1.12 1.99 1.95; Ir(s) 0.14 -0.16 -0.18; Ir(s) -1.24 2.19 -0.17; H(l) 0.01 -2.46 2.29; H(l) 1.77 2.16 2.23"}, "notes": ["Some of the clean face's values are from a cell of another width."], "run_times": ["a search for a fragment's layers with the learned potential PET-MAD (262 atoms): 4,219 s on 16 vCPUs (AMD EPYC).", "anneals by molecular dynamics, and relaxations with a learned potential, and not DFT (182 atoms): 118 s on one shared H100.", "relaxations with a learned potential, and not DFT, 2 runs (182 to 186 atoms): 2 s each on one shared H100.", "rev-vdW-DF2 relaxation of a slab in our DFT code, 8 runs (182 to 186 atoms): 236 to 1,158 s each on 16 vCPUs (AMD EPYC, Intel Xeon).", "a run of our DFT code that needed more memory, 3 runs (182 to 186 atoms): 236 to 380 s each on 16 vCPUs (AMD EPYC, Intel Xeon).", "rev-vdW-DF2 single point on a slab in our DFT code, with a search for lower electronic states, 3 runs (182 to 186 atoms): 700 to 1,460 s each on 32 vCPUs (AMD EPYC, Intel Xeon).", "a search for a fragment's poses with the learned potential PET-MAD (154 atoms): 1,122 s on 16 vCPUs (Intel Xeon).", "a search for a fragment's poses among spectators with the learned potential PET-MAD (186 atoms): 807 s on 16 vCPUs (Intel Xeon).", "r²SCAN+rVV10 single point on a slab in our DFT code, with a search for lower electronic states, 2 runs (182 to 186 atoms): 724 to 2,169 s each on 16 vCPUs (AMD EPYC, Intel Xeon).", "optB88-vdW single point on a slab in our DFT code, with a search for lower electronic states, 2 runs (182 to 186 atoms): 187 to 249 s each on 16 vCPUs (AMD EPYC).", "RPBE single point on a slab in our DFT code, with a search for lower electronic states, 2 runs (182 to 186 atoms): 160 to 694 s each on 16 vCPUs (AMD EPYC, Intel Xeon).", "rev-vdW-DF2 single point on a slab in our DFT code, with a search for lower electronic states (182 atoms): 252 s on 16 vCPUs (Intel Xeon).", "rev-vdW-DF2 force constants of an adsorbate by finite differences in our DFT code (186 atoms): 2,001 s on 16 vCPUs (Intel Xeon)."]}